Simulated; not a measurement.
{"formula": "Cu2P8Se3Br2", "space_group": "Pbcm", "property": "spin–orbit splittings at the band edges", "method": {"name": "r²SCAN with spin–orbit coupling", "program": "dft", "known_error": "In our tests on 11 semiconductors with no atom heavier than tellurium, r²SCAN's split-off energies were typically 5% under the measured ones (in Carrier and Wei, arXiv:cond-mat/0403409), while its gaps are usually too narrow, and its spin splittings have had only one test against measurement (Sakano et al., arXiv:1205.3005)."}, "notes": ["The bands, and so the gap, were made self-consistent with spin–orbit coupling, with no atom moved.", "The crystal has an inversion, which with time reversal keeps every level twofold, so no band's spins are split.", "Coordinates of k are in the reciprocal axes of the conventional cell.", "The remaining notes are on the crystal's structure and ground state.", "r²SCAN+rVV10 puts Cu's and Ag's filled d levels too high, so such a compound's gap is typically 0.6 to 1.1 eV too narrow, and can close."], "structure": {"cell": {"a": 8.744, "b": 11.975, "c": 13.778}, "sites": [["Cu", "4d", 0.0107, 0.1271, 0.25], ["Cu", "4d", 0.2049, 0.4247, 0.25], ["P", "8e", 0.0858, 0.1944, 0.1088], ["P", "8e", 0.1999, 0.0639, 0.0226], ["P", "8e", 0.2526, 0.1615, 0.6118], ["P", "8e", 0.477, 0.2423, 0.58], ["Se", "4c", 0.9074, 0.25, 0], ["Se", "8e", 0.4199, 0.0765, 0.1112], ["Br", "4d", 0.0838, 0.9267, 0.25], ["Br", "4d", 0.2684, 0.6227, 0.25]], "relaxed_in": "r²SCAN+rVV10", "starting_structure": "a measured one from the Crystallography Open Database"}, "values": {"r²SCAN_gap_without_the_coupling_eV": 1.44, "r²SCAN_gap_with_the_coupling_eV": 1.43, "valence_top_at": "Γ", "conduction_bottom_at": "zone-boundary point k = (0.5, 0, 0)", "valence_spin_splitting_meV": 0, "valence_spin_splitting_coefficient_α_eV_Å": 0, "conduction_spin_splitting_meV": 0, "conduction_spin_splitting_coefficient_α_eV_Å": 0}, "ground_state": {"method": "r²SCAN+rVV10", "program": "dft", "energy_above_hull_meV_per_atom": 0, "magnetic_order": "none"}, "notes_on_the_results": {"notes": ["Without the coupling, neither edge is a threefold level that lies clear of the other bands, so no split-off energy is given."]}, "run_times": {"this_property": ["r²SCAN single point, 2 runs (60 atoms): 8 s (8 k-points) and 21 s (36 k-points) on 16 vCPUs (AMD EPYC).", "r²SCAN single point with band energies, 3 runs (60 atoms, 8 k-points): from 39 s (bands at 10 k-points) to 2.4 min (bands at 52 k-points) on 16 vCPUs, summing to 3.8 min.", "r²SCAN+SOC single point with band energies (60 atoms, 8 k-points, with a search for the band edges over many further k-points): 67 s on 16 vCPUs (AMD EPYC).", "Together these used 86 vCPU-minutes."]}}